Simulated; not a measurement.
{"series": "Ce on B's site in different crystals", "what_changes": "the host, in order of its band gap", "about": "These values are gathered from the members' own records, and the series may have further members that aren't given here. A pair of members is compared in the methods that have both. The methods disagree on it if two put it in opposite orders, each by more than any stated margin, and it's otherwise too close to tell if one is within that margin. Signs are counted likewise. A percentage is null where the mean size is within the margin. Agreement between methods doesn't show that they're right.", "quantities": [{"quantity": "the donor level, at which it stops being positive, in eV below the conduction-band bottom", "methods_and_checks": ["Each member is one guest atom in a supercell at one k-point, corrected for the cell's size, and usually by a larger cell in r²SCAN, which in narrow gaps has four. With VASP its structures were searched for in PBEsol and relaxed in r²SCAN, with rVV10 where that is named. The hybrids HSE06 and DD-RSH-CAM, in our DFT code, start mainly from those and from each other's, and r²SCAN's levels are set against HSE06's band edges, so the three aren't independent. Spin–orbit coupling is left out. Where an element has several sites, members may be on different ones. A value that isn't settled is left out, and the members' own records have further doubts. On 104 measured levels r²SCAN was 14% of the gap off on average, which passed our mark. It missed on 3d metals on a site and in Ge. On 105 measured levels HSE06 was 13% of the gap off on average, which passed our mark. It missed on 3d metals on a site, on interstitials and in Ge. On 98 measured levels DD-RSH-CAM was 16% of the gap off on average, which passed our mark. It missed on 3d metals on a site, on interstitials, in Ge, on single acceptors, on interstitial hydrogen and on 3d metals. The tests of the method as it's run here weren't blind: the calculation, and our rules for which values count, were refined after results on those cases had been seen, though nothing was fitted to them. In earlier blind tests against measurement, all three passed our mark on hydrogen and missed it on single donors, and r²SCAN passed it on 3d metals and missed it on single acceptors. A level in the gap is never negative, so the tally of signs says nothing here."], "members": [{"member": "BAs (F-43m)", "r²SCAN": 1.46, "HSE06": 1.49, "DD-RSH-CAM": 1.48}, {"member": "BP (F-43m)", "r²SCAN": 0.8, "HSE06": 0.93, "DD-RSH-CAM": 0.96}, {"member": "Al7BN8 (Cm)", "note": "It has no larger supercell.", "r²SCAN": 2.5, "HSE06": 2.9, "DD-RSH-CAM": 3.12}, {"member": "BN (P6_3/mmc)", "r²SCAN+rVV10": 2.97, "HSE06": 3.33, "DD-RSH-CAM": 4.04}, {"member": "BN (F-43m)", "r²SCAN": 1.88, "HSE06": 2.17, "DD-RSH-CAM": 2.33}], "agreement": {"margin": 0.05, "all methods": {"on_each_member's_sign": {"agree": 5, "disagree": 0}, "on_each_pair's_order": {"agree": 10, "disagree": 0}}, "DD-RSH-CAM against HSE06": {"on_each_member's_sign": {"agree": 5, "disagree": 0}, "on_each_pair's_order": {"agree": 10, "disagree": 0}, "mean_difference": 0.222, "mean_absolute_difference_as_percent_of_the_mean_size": 10.4, "mean_absolute_difference_in_changes_between_members_as_percent_of_their_mean_size": 26.2}, "r²SCAN against HSE06": {"on_each_member's_sign": {"agree": 4, "disagree": 0}, "on_each_pair's_order": {"agree": 6, "disagree": 0}, "mean_difference": -0.212, "mean_absolute_difference_as_percent_of_the_mean_size": 11.3, "mean_absolute_difference_in_changes_between_members_as_percent_of_their_mean_size": 19.3}}}, {"quantity": "the acceptor level, at which it turns negative, in eV above the valence-band top", "methods_and_checks": ["Each member is one guest atom in a supercell at one k-point, corrected for the cell's size, and usually by a larger cell in r²SCAN, which in narrow gaps has four. With VASP its structures were searched for in PBEsol and relaxed in r²SCAN, with rVV10 where that is named. The hybrids HSE06 and DD-RSH-CAM, in our DFT code, start mainly from those and from each other's, and r²SCAN's levels are set against HSE06's band edges, so the three aren't independent. Spin–orbit coupling is left out. Where an element has several sites, members may be on different ones. A value that isn't settled is left out, and the members' own records have further doubts. On 104 measured levels r²SCAN was 14% of the gap off on average, which passed our mark. It missed on 3d metals on a site and in Ge. On 105 measured levels HSE06 was 13% of the gap off on average, which passed our mark. It missed on 3d metals on a site, on interstitials and in Ge. On 98 measured levels DD-RSH-CAM was 16% of the gap off on average, which passed our mark. It missed on 3d metals on a site, on interstitials, in Ge, on single acceptors, on interstitial hydrogen and on 3d metals. The tests of the method as it's run here weren't blind: the calculation, and our rules for which values count, were refined after results on those cases had been seen, though nothing was fitted to them. In earlier blind tests against measurement, all three passed our mark on hydrogen and missed it on single donors, and r²SCAN passed it on 3d metals and missed it on single acceptors. A level in the gap is never negative, so the tally of signs says nothing here."], "members": [{"member": "BAs (F-43m)", "note": "None was found in each method."}, {"member": "BP (F-43m)", "note": "None was found in each method."}, {"member": "Al7BN8 (Cm)", "note": "It is (0/−2) in each method. It has no larger supercell.", "r²SCAN": 4.88, "HSE06": 4.73, "DD-RSH-CAM": 5.33}, {"member": "BN (P6_3/mmc)", "r²SCAN+rVV10": 4.63, "HSE06": 4.93, "DD-RSH-CAM": 5.75}, {"member": "BN (F-43m)", "note": "None was found in each method."}], "agreement": {"margin": 0.05, "all methods": {"on_each_member's_sign": {"agree": 2, "disagree": 0}, "on_each_pair's_order": {"agree": 1, "disagree": 0}}, "DD-RSH-CAM against HSE06": {"on_each_member's_sign": {"agree": 2, "disagree": 0}, "on_each_pair's_order": {"agree": 1, "disagree": 0}, "mean_difference": 0.71, "mean_absolute_difference_as_percent_of_the_mean_size": 14.7, "mean_absolute_difference_in_changes_between_members_as_percent_of_their_mean_size": 110.0}}}, {"quantity": "formation energy from the elements at 0 K, with the Fermi level in mid-gap, in eV", "methods_and_checks": ["The guest comes from its element at 0 K, and any atom that it replaces returns to its own, so no compound limits their chemical potentials. The Fermi level is in the middle of HSE06's gap, and each method has its own lowest charge there. The elements have r²SCAN's structures and magnetic orders in each method, but for weak moments and moves worth under 0.05 eV, and any change that r²SCAN found in a larger supercell is added in each. Unless it's noted otherwise, the r²SCAN and rev-vdW-DF2 values are VASP's, shifted by our DFT code's difference from it on single points in r²SCAN. The HSE06 value comes from the same code and supercells as its levels, with no dispersion forces. The rev-vdW-DF2 value comes from single points in VASP on r²SCAN's structures and spins, at each charge within 0.5 eV of the lowest in r²SCAN. HSE06's and rev-vdW-DF2's formation energies haven't been checked against measurements."], "members": [{"member": "BAs (F-43m)", "note": "HSE06's value rests on elemental Ce, and a hybrid is poorly suited to a metal with partly filled d bands.", "r²SCAN": 4.92, "HSE06": 4.11, "rev-vdW-DF2": 5.08}, {"member": "BP (F-43m)", "note": "HSE06's value rests on elemental Ce, and a hybrid is poorly suited to a metal with partly filled d bands.", "r²SCAN": 6.32, "HSE06": 5.61, "rev-vdW-DF2": 6.26}, {"member": "Al7BN8 (Cm)", "note": "The charge in mid-gap is +1 in r²SCAN, 0 in HSE06, +1 in rev-vdW-DF2. HSE06's value rests on elemental Ce, and a hybrid is poorly suited to a metal with partly filled d bands. It has no larger supercell.", "r²SCAN": -0.76, "HSE06": -1.59, "rev-vdW-DF2": -0.15}, {"member": "BN (P6_3/mmc)", "note": "HSE06's value rests on elemental Ce, and a hybrid is poorly suited to a metal with partly filled d bands.", "r²SCAN+rVV10": 3.88, "HSE06": 3.54, "rev-vdW-DF2": 4.2}, {"member": "BN (F-43m)", "note": "HSE06's value rests on elemental Ce, and a hybrid is poorly suited to a metal with partly filled d bands.", "r²SCAN": 12.24, "HSE06": 11.61, "rev-vdW-DF2": 12.32}], "agreement": {"margin": 0.1, "all methods": {"on_each_member's_sign": {"agree": 5, "disagree": 0}, "on_each_pair's_order": {"agree": 10, "disagree": 0}}, "rev-vdW-DF2 against HSE06": {"on_each_member's_sign": {"agree": 5, "disagree": 0}, "on_each_pair's_order": {"agree": 10, "disagree": 0}, "mean_difference": 0.886, "mean_absolute_difference_as_percent_of_the_mean_size": 16.7, "mean_absolute_difference_in_changes_between_members_as_percent_of_their_mean_size": 6.6}, "r²SCAN against HSE06": {"on_each_member's_sign": {"agree": 4, "disagree": 0}, "on_each_pair's_order": {"agree": 6, "disagree": 0}, "mean_difference": 0.745, "mean_absolute_difference_as_percent_of_the_mean_size": 13.0, "mean_absolute_difference_in_changes_between_members_as_percent_of_their_mean_size": 1.7}}}]}